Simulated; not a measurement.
{"film": "amorphous Ga–Zn oxide (Ga:Zn = 1:2)", "defect": "one added H", "method": "Plane-wave PAW DFT in VASP 6.6.1, with the potentials In_d, Ga_d_GW, Zn, O and H, at 450 eV, in a periodic amorphous cell of about 72 metal atoms, made self-consistent at the one k-point (¼, ¼, ¼). Each run begins with a rough one in PBEsol, which in a charged cell gives a BRMIX warning, as it starts from neutral atoms. Every run is a single point at a structure that r²SCAN relaxed in our DFT code, in a cell that a learned potential had quenched. A defect's structure is a minimum from a search about one site. It needn't be the lowest there, nor its charge the stable one. The cell has one defect for about 100 O, and a uniform background cancels any charge. Its O are matched to the perfect film's by the least movement, which also names any vacant site, and a distance from the defect is from the nearest of that site and its H. r²SCAN and LAK are meta-GGAs, and HSE06 is a screened hybrid. A quadrupole coupling, as NMR sees it, is C_Q = eQV_zz/h, where V_zz is the largest principal value in size of the electric field gradient at the nucleus, with the atoms at rest and no spin. η is that tensor's asymmetry, from 0 to 1, and near 1 the sign of C_Q means little. Q is 2.85783 for ²H, −25.58 for ¹⁷O, 772 for ¹¹⁵In, 107 for ⁷¹Ga and 122 for ⁶⁷Zn, in mb (Pyykkö, Mol. Phys. 116, 1328, 2018), the last good to 8%. The cores are frozen, so their polarisation is left out. The atoms described are any H, any hydroxyl's O, the nearest metal to any H on metal and, where electrons are trapped, the nearby metal or pair of metals whose spheres gain most s electrons in r²SCAN. Beside an H, those must also match the metals that hold the electrons in our DFT code. If that leaves no O or no metal, the most changed one is added, which is that within 4 Å whose 1s level the defect moves most, up or down. In, Ga and Zn count as bonded to O within 2.65, 2.35 and 2.5 Å, and to H within 2.45, 2.2 and 2.25, and H to O within 1.3.", "film's_making": "The film is modelled by 7 cubic, periodic and stoichiometric cells of 156 atoms, with no surface and no hydrogen of their own. A learned potential cooled each from a melt, at 30 K/ps from 1,900 to 700 K, at no pressure. Most compositions were cooled more slowly, but those like this one then tend to crystallise. 1 more of this film's cells was dropped for beginning to crystallise. r²SCAN relaxed the cells to zero pressure, though a cube keeps a shear stress of about 1 GPa, and aged them: it put a vacancy (neutral, and +2) or a proton at each O, or a hydride beside each metal atom, relaxed, undid that and relaxed again, and kept any form that was over 0.04 eV lower with no O–O or metal–metal bond. A wider search can still find lower ones. A sputtered or ALD film isn't made so, and its structure may differ.", "known_errors": "Against PySCF's r²SCAN with all electrons in 11 small molecules, the gradients at In, Ga and Zn were on average 10 to 12% too small with the usual potentials, and 2 to 4% with semicore ones, which free the next s and p shells. With either they were about 4% too small at O, and 3% too large at H. In four cells of amorphous InGaZnO₄, semicore potentials raised In's by 10%, Ga's by 9% and Zn's by 4%. No value here is corrected for that. In five defects' cells with the usual potentials, a cutoff of 600 eV or four k-points moved an element's in r²SCAN by under 1% on average. No larger cell was tried, and no second code has repeated a film.", "lab_check": "Against seven measured couplings of Zn, Ga and O in crystalline oxides and hydroxides, r²SCAN's median miss was 20%, which misses our bar of 15%, LAK's 20% and HSE06's 18%. r²SCAN's were 20 to 26% too small at three Ga, 43% at the one Zn, and up to 17% too large at three O. With semicore potentials, which we tried afterwards, its median miss was 18%. We found none at In or H, or in a film.", "series": "Quadrupole couplings: added H atoms in amorphous Ga–Zn oxide (Ga:Zn = 1:2)", "cell": {"name": "cell 7, site 137", "atoms_with_no_defect": "Ga24 Zn48 O84", "side_Å": 12.62, "film's_density_g/cm³": 5.14}, "charge": "−1", "hydrogen_is": "a hydroxyl", "atoms_within_4_Å_of_the_defect_or_described_below,_by_their_numbers_in_this_cell,_xyz_in_Å": "H 156: 0.00 0.00 0.00; O 77: -0.72 -0.16 -0.63; O 149: 0.84 -0.09 1.77; Zn 30: 1.93 -1.34 0.69; Zn 33: -0.76 -2.02 -1.18; Zn 51: -0.79 1.00 2.26; Zn 66: -0.85 0.83 -2.32; O 137: 1.17 -2.27 -0.84; O 86: -1.70 -0.71 2.39; O 103: -1.56 2.41 -1.27; Ga 5: -2.83 -1.13 1.06; Zn 63: -0.05 -1.65 2.78; O 96: -1.82 2.45 1.49; Ga 6: 2.12 1.13 2.46; Ga 3: -2.86 1.92 -0.04; O 72: -2.29 -2.66 0.11; O 123: -3.57 0.25 0.10; Zn 61: -0.71 3.52 -0.05; O 152: 3.40 -0.25 1.30; O 101: 1.31 -2.88 1.87; O 129: 0.71 1.25 -3.51; Zn 46: 2.48 1.35 -2.64; O 136: 0.59 2.07 3.21; Zn 67: 2.61 -1.87 -2.24; O 91: 3.54 1.36 -0.99; Ga 11: -2.82 0.94 -3.63", "about_this_form": ["A wider search in r²SCAN has since found a lower form at this site and charge.", "Its H is bonded as at charge +1, and metals nearby trap the two further electrons. Except in Ga-rich films with no In, such forms nearly always lie over their site's form at +1 in HSE06, even with the Fermi level at the conduction edge.", "The film doesn't go back once this defect is undone, so its changes include a lasting rearrangement."], "nuclei": [{"nucleus": "²H of atom 156", "is": "a hydroxyl's H", "neighbours_(and_how_many_O_each_metal_has)": "nearest O at 0.971 and 1.97 Å; its O has Zn at 1.93 Å (4 O), Zn at 1.97 Å (3 O)", "C_Q_MHz": {"r²SCAN": 0.276, "LAK": 0.276, "HSE06": 0.277}, "η": {"r²SCAN": 0.03, "LAK": 0.03, "HSE06": 0.03}}, {"nucleus": "¹⁷O of atom 77", "is": "a hydroxyl's O", "neighbours_(and_how_many_O_each_metal_has)": "Zn at 1.93 Å (4 O), Zn at 1.97 Å (3 O); H at 0.971 Å", "from_the_defect_Å": 0.97, "in_the_perfect_film": "Ga at 1.84 Å (4 O), Zn at 1.87 Å (3 O), Zn at 1.96 Å (4 O)", "moved_from_there_Å": 1.98, "in_the_perfect_film_in_r²SCAN": {"C_Q_MHz": -5.25, "η": 0.79}, "C_Q_MHz": {"r²SCAN": -6.66, "LAK": -6.85, "HSE06": -6.76}, "η": {"r²SCAN": 0.36, "LAK": 0.33, "HSE06": 0.36}}, {"nucleus": "⁷¹Ga of atom 11", "is": "a metal with a share of the trapped electrons", "neighbours": "O at 1.89, 1.91 and 1.99 Å; nearest metal Zn at 2.37 Å", "from_the_defect_Å": 4.7, "in_the_perfect_film": "O at 1.83, 1.84, 1.88 and 1.95 Å; nearest metal Zn at 3.13 Å", "moved_from_there_Å": 0.19, "s_electrons_gained_in_r²SCAN": 0.15, "in_the_perfect_film_in_r²SCAN": {"C_Q_MHz": -12.4, "η": 0.96}, "C_Q_MHz": {"r²SCAN": 24.1, "LAK": 24.7, "HSE06": 25.4}, "η": {"r²SCAN": 0.61, "LAK": 0.67, "HSE06": 0.63}}, {"nucleus": "⁶⁷Zn of atom 66", "is": "a metal with a share of the trapped electrons", "neighbours": "O at 1.97, 2.00 and 2.03 Å; nearest metal Ga at 2.37 Å", "from_the_defect_Å": 2.61, "in_the_perfect_film": "O at 1.92, 1.96, 2.01 and 2.01 Å; nearest metal Zn at 2.91 Å", "moved_from_there_Å": 0.98, "s_electrons_gained_in_r²SCAN": 0.08, "in_the_perfect_film_in_r²SCAN": {"C_Q_MHz": -14.9, "η": 0.99}, "C_Q_MHz": {"r²SCAN": 15.3, "LAK": 15.8, "HSE06": 16.3}, "η": {"r²SCAN": 0.74, "LAK": 0.69, "HSE06": 0.69}}], "other_atoms_within_4_Å": {"columns": "the atom (and its neighbours), its distance from the defect in Å, C_Q in MHz in the perfect film in r²SCAN, the same here in r²SCAN, LAK and HSE06, and η here in r²SCAN", "rows": ["O 149 (GaZn3, was Zn3) 1.97 4.36 -1.60 -1.48 -1.72 0.43", "Zn 30 (4 O) 2.45 36.6 -24.4 -24.7 -25.7 0.72", "Zn 33 (4 O, was 3 O) 2.45 51.0 24.1 24.5 24.7 0.96", "Zn 51 (4 O) 2.60 8.5 38.8 39.4 39.0 0.21", "O 137 (Zn4) 2.69 3.18 2.85 2.78 -2.91 0.99", "O 86 (GaZn2) 3.01 4.97 4.42 4.14 4.53 0.48", "O 103 (GaZn2, was Ga2Zn2) 3.14 -3.05 4.57 4.37 4.64 0.25", "Ga 5 (4 O) 3.23 14.0 -12.1 -12.1 -12.7 0.91", "Zn 63 (4 O, was 3 O) 3.23 53.1 38.3 38.9 38.5 0.20", "O 96 (GaZn3) 3.39 -1.21 -1.89 -1.79 -1.95 0.90", "Ga 6 (5 O, was 4 O) 3.44 17.8 16.5 16.6 17.0 0.34", "Ga 3 (4 O) 3.44 26.8 19.0 19.1 19.7 0.33", "O 72 (GaZn3, was GaZn2) 3.51 3.27 -2.36 -2.29 -2.44 0.66", "O 123 (Ga2Zn) 3.58 4.62 4.56 4.24 4.76 0.70", "Zn 61 (4 O) 3.59 32.5 -48.4 -48.2 -51.6 0.33", "O 152 (Ga2Zn2) 3.64 -3.73 3.20 3.05 3.28 0.53", "O 101 (GaZn3) 3.67 3.44 2.36 2.27 2.44 0.80", "O 129 (Zn4) 3.80 5.23 4.17 3.90 4.34 0.25", "Zn 46 (4 O) 3.87 25.6 27.6 28.0 27.9 0.23", "O 136 (GaZn3, was GaZn2) 3.87 -3.75 -2.51 -2.37 -2.62 0.24", "Zn 67 (4 O) 3.91 20.1 25.4 25.7 25.6 0.32", "O 91 (Ga2Zn) 3.92 6.01 5.71 5.25 5.93 0.10"]}, "run_times": ["r²SCAN ground state, with core levels and field gradients, in VASP, 2 runs (156 to 157 atoms): 470 to 871 s each on 16 vCPUs (AMD EPYC).", "LAK ground state, with core levels and field gradients, in VASP (157 atoms): 406 s on 16 vCPUs (Intel Xeon).", "HSE06 ground state, with core levels and field gradients, in VASP (157 atoms): 2,576 s on 16 vCPUs (Intel Xeon)."]}